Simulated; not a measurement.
{"formula": "Ta5CrFe4", "space_group": "P4/mmm", "property": "relaxed structure and formation energy", "method": {"name": "r²SCAN", "program": "our DFT code", "known_error": "On magnetic metals in our tests, it missed measured formation enthalpies by 0.08 eV per atom and volumes by 2% on average. Its competing phases and elements may have used any of our builds. Put on one zero, their energies agreed within 0.13 meV per atom in nine of ten, but about one magnetic run in fifty ended in another state."}, "notes": ["A learned potential took the relaxation's first steps, and DFT finished it. No distortion of lower symmetry was looked for, except any that an order of spins or orbitals brings, so the crystal may be unstable against one.", "The values with spin–orbit coupling rest on a further run, with no atom moved and the spins started along c. All the others leave it out. In our tests on six compounds, our DFT code and VASP differed by 0.01 eV per atom on average in the coupling's effect on the formation energy.", "The hull is built from a list of measured and predicted phases of these elements, in the same method. Most of those were relaxed by a learned potential and then loosely by DFT, which in a few left the potential's cell as it was.", "In our tests the cohesive energies of 22 transition metals missed by 0.4 eV per atom on average, and a compound carries its elements' errors in proportion.", "The states at the Fermi level are averaged over about 0.1 eV.", "A label such as Ta1 counts that element's sites, in the structure's order.", "The formation energy is relative to bcc Ta, antiferromagnetic bcc Cr and ferromagnetic bcc Fe.", "Our list of phases has no other structure of this formula, so none was compared.", "r²SCAN puts the magnetic metals Cr, Fe and Co too low in energy beside many of their compounds, so one that has been made can seem unstable, most of all where that element is among its competing phases. In our tests, the formation energies of CoSb, Co₂P, Zr₂Co, HfCo₂, FeGe, FeSi and Cr₃Si lay about 0.1 to 0.2 eV per atom above measured ones, but those of Pt's alloys with Cr or Fe (CrPt₃, FePt, FePt₃ and Fe₃Pt) lay about as far below.", "r²SCAN can give a metal moments that are too large, or that the real one lacks, and can choose the wrong order."], "values": {"formation_energy_eV_per_atom": -0.029, "energy_above_hull_meV_per_atom": 49, "cohesive_energy_eV_per_atom": 6.22, "band_gap_eV": 0.0, "states_at_fermi_level_per_eV_per_atom": 0.58, "unenhanced_sommerfeld_coefficient_mJ_per_K2_per_mol_of_atoms": 1.38, "density_g_per_cm3": 13.61, "volume_Å3_per_atom": 14.39, "magnetic_order": "ferrimagnetic", "kind_of_order_is_decided_in_this_method": true, "net_moment_μB_per_formula_unit": 3.11, "formation_energy_with_spin_orbit_eV_per_atom": -0.042, "band_gap_with_spin_orbit_eV": 0.0, "states_at_fermi_level_with_spin_orbit_per_eV_per_atom": 0.59, "dimensions_of_bonding": 3, "is_polar": false, "nearest_neighbours_Å": {"Ta–Fe": 2.64, "Ta–Cr": 2.65}, "neighbours": {"Ta1": "8 Fe at 2.66 Å and 6 Ta (4 at 3.06 and 2 at 3.07 Å)", "Ta2": "8 Fe (4 at 2.64 and 4 at 2.65 Å) and 6 Ta (4 at 3.06 and 2 at 3.07 Å)", "Ta3": "4 Cr at 2.65 Å, 4 Fe at 2.67 Å and 6 Ta (5 at 3.06 and 1 at 3.07 Å)", "Cr": "8 Ta at 2.65 Å, 4 Cr at 3.06 Å and 2 Fe at 3.08 Å", "Fe1": "8 Ta (4 at 2.65 and 4 at 2.66 Å) and 6 Fe (1 at 3.05, 4 at 3.06 and 1 at 3.08 Å)", "Fe2": "8 Ta (4 at 2.64 and 4 at 2.67 Å), 5 Fe (1 at 3.05 and 4 at 3.06 Å) and 1 Cr at 3.08 Å"}, "lowest_mixture_of_other_formulas": [{"formula": "Ta7Fe6", "space_group": "R-3m", "share_of_atoms": 0.867, "formation_energy_eV_per_atom": -0.089, "structure_is_from": "the Materials Project"}, {"formula": "Cr", "share_of_atoms": 0.1}, {"formula": "Ta", "space_group": "P-42_1m", "share_of_atoms": 0.033, "formation_energy_eV_per_atom": -0.01, "lies_below_the_elements_reference": true, "structure_is_from": "the Materials Project"}], "energy_above_that_mixture_meV_per_atom": 49}, "structure": {"cell": {"a": 3.063, "c": 15.338}, "sites": [["Ta", "1a", 0, 0, 0], ["Ta", "2g", 0, 0, 0.2001], ["Ta", "2g", 0, 0, 0.4002], ["Cr", "1d", 0.5, 0.5, 0.5], ["Fe", "2h", 0.5, 0.5, 0.1004], ["Fe", "2h", 0.5, 0.5, 0.299]], "relaxed_in": "r²SCAN", "before_relaxation": {"source": "a calculated one from the Alexandria database", "space_group": "P4/mmm", "cell": {"a": 3.07, "c": 15.326}, "sites": [["Ta", "1a", 0, 0, 0], ["Ta", "2g", 0, 0, 0.1997], ["Ta", "2g", 0, 0, 0.4006], ["Cr", "1d", 0.5, 0.5, 0.5], ["Fe", "2h", 0.5, 0.5, 0.1011], ["Fe", "2h", 0.5, 0.5, 0.2983]]}}, "run_times": {"relaxation_and_ground_state": ["The learned potential PET-OMat, first guess at the structure, which DFT may not use (10 atoms): 14 s on 4 vCPUs (AMD EPYC).", "Our DFT code, r²SCAN single point, 2 runs (10 atoms, spin-polarised): 66 s (288 k-points, light settings) and 2.9 min (64 k-points) on 4 vCPUs (AMD EPYC).", "Our DFT code, r²SCAN single point (20 atoms, 144 k-points, spin-polarised, light settings): 42 s on 16 vCPUs (AMD EPYC).", "Our DFT code, r²SCAN relaxation, 4 runs (spin-polarised): from 17 s (10 atoms, 288 k-points, 5 steps) to 39 s (20 atoms, 144 k-points, 6 steps) on 16 vCPUs (AMD EPYC), summing to 1.9 min.", "Our DFT code, r²SCAN single point, 17 runs (10 atoms, light settings): from 13 s (324 k-points) to 97 s (324 k-points, spin-polarised) on 4 vCPUs (AMD EPYC), summing to 9.2 min.", "Our DFT code, r²SCAN single point, 22 runs (spin-polarised): from 13 s (10 atoms, 676 k-points) to 47 s (20 atoms, 338 k-points) on 16 vCPUs (AMD EPYC), summing to 9.0 min.", "Our DFT code, r²SCAN single point with band energies (10 atoms, 676 k-points, bands at 162 k-points, spin-polarised): 25 s on 16 vCPUs (AMD EPYC).", "Our DFT code, r²SCAN single point with density of states (10 atoms, 162 k-points, 1,296-point k-mesh for the density of states, spin-polarised): 18 s on 16 vCPUs (AMD EPYC).", "Our DFT code, r²SCAN+SOC single point with density of states (10 atoms, 162 k-points, 1,296-point k-mesh for the density of states): 26 s on 16 vCPUs (AMD EPYC).", "Together these used 4.3 vCPU-hours."]}}